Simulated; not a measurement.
{"film": "amorphous In–Sn–Zn oxide (In:Sn:Zn = 4:1:1)", "defect": "one added H", "series": "Added H atoms in amorphous In–Sn–Zn oxide (In:Sn:Zn = 4:1:1), from site to site", "method": "Plane-wave PAW DFT in our DFT code, at the one k-point (¼, ¼, ¼) and at the film's own fixed lattice. r²SCAN found the structures, with the middle of a smooth cutoff at 330 eV in the searches and then at 540 eV. HSE06, DD-PBE0 and HISS are single points at those structures, at 510 eV. DD-PBE0 has 1/ε∞ = 0.248 of exact exchange, by the film's calculated ε∞, and HISS is a double range-separated hybrid. An even number of electrons was relaxed without spin, and then tested for a lower magnetic state in r²SCAN, but in the hybrids only at saddles with a narrow gap. \"HSE06, relaxed\" is no single point, but has each structure converged again in HSE06. At each charge DFT relaxed starting structures about the site, and for a full shell that stayed there a learned potential proposed more. The lowest form at the site was taken, which needn't be the lowest in the cell. Where hops were searched, it then settled, step by step, into any lower minimum that it reaches with its electrons kept, either over less than 0.2 eV or, if that minimum is no hop away, by a way no higher than its lowest hop. Values are for the settled form unless they say otherwise. H was searched throughout one sphere, of radius 3.5 Å about an O, so its forms lie at different places. At +1 it's a hydroxyl. At −1 it was searched as H⁻ on metal, and separately as a hydroxyl beside two electrons that metals trap within 4.2 Å of the H, and a level takes the lower of those in each method unless it says otherwise. That second search mostly began by drawing two metals together as the O between them made way, or by making room for a lone pair on any Sn, Sb or Ge. It had no learned potential, hops or settling, so how fast its form arises is unknown, and charge 0 wasn't started from it. A formation energy has the Fermi level at the conduction edge, counts O from ½O₂ and H from ½H₂ at rest, and has Kumagai and Oba's correction for a charge's images. A level (q/q′) is the Fermi level at which those charges tie. Levels are counted from the same method's conduction edge in the perfect cell, with its atoms at rest, so a negative one is in the gap and a positive one in the band. That edge is at Γ, from a 2×2×2 mesh. Electrons that spread over more than a quarter of the atoms are the band's, and give no value. Atoms' shares and charges, lengths and harmonic wavenumbers are r²SCAN's. A free energy adds the ideal gas and three modes for each atom that comes or goes, and no other change in the film's vibrations or edges. To see whether the glass itself had relaxed, each full shell's form was undone, with any missing O put back in the best of up to 25 holes. A form one hop away wasn't, and may include such a gain. It's the end of one of the lowest few hops, and others may end lower. A metal counts as bonded to O and to H within 2.65 and 2.45 Å for In, 2.6 and 2.35 Å for Sn and 2.5 and 2.25 Å for Zn. A bond to O is broken or made if it passes that by 0.15 Å on both sides. Coordinates are in Å from the O, the vacant site, the H or the middle of two H.", "film's_making": "The film is modelled by 6 cubic and periodic cells of 150 atoms, with no surface and no hydrogen of their own. They're fully oxidised (In at +3, Sn at +4, Zn at +2), so no cation dopes them, and they have no carriers. A learned potential cooled each from a melt, at 30 K/ps from 1,900 to 700 K, at no pressure. Its cations began mixed at random, and cells so small can't show whether they would separate. r²SCAN relaxed the cells to zero pressure, though a cube keeps a shear stress, mostly of 1 to 2 GPa, and aged them: it put a vacancy (neutral, and +2) or a proton at each O, or a hydride beside each metal atom, relaxed, undid that and relaxed again, and kept forms that were over 0.04 eV lower with no O–O or metal–metal bond. A wider search can still find lower ones. A sputtered or ALD film isn't made so, and its structure may differ.", "known_errors": "A random sample of defects was repeated, across some tens of amorphous oxides of In or Sn with various other cations. At the same structures, 34 r²SCAN levels differed in VASP by 0.03 eV, and 70 formation energies by 0.05 (root mean squares; 2 and 4% of the gap). From each method's conduction edge, 136 levels lay on average 0.53 eV higher in r²SCAN than in the RPA with G₀W₀'s edge, and 0.38 higher in HSE06 (20 and 14% of G₀W₀'s gap). DD-PBE0's and HISS's differed from the RPA's by 2 and 4% of it (root mean squares), though their gaps are 19 and 23% wider. None of those was a one-electron level, or that of a hydroxyl's own search. At 16 sites in ten oxides with other cations than In, Ga and Zn, about 50% more starts were added to r²SCAN's search for a hydroxyl at −1. Fourteen kept their energy within 0.05 eV. One came out 0.09 eV higher, and one 0.74 lower, which lowers its level by about a third of r²SCAN's gap. The following tests are of the same methods in amorphous In–Ga–Zn oxides. At 34 sites r²SCAN's search was repeated with twice the effort and another seed. Of their 60 forms, 49 kept their energy within 0.05 eV. Seven came out lower, by up to 0.4 eV (about 30% of r²SCAN's gap), and four higher, by up to 0.75. Forms in five compositions were relaxed again in cells eight times as large, in r²SCAN at the lower cutoff and with no new search. Some bare vacancies then gave their electrons to the band, and fell by 0.4 to 1.5 eV (30% of r²SCAN's gap or more), so the small cell can hold forms that a film wouldn't. They were all three neutral ones whose filled level lay within 0.3 eV of the conduction edge, three of 13 from there to 0.7, and seven of nine at +1 within 0.6, but none of 13 deeper forms. With electrons kept at the defect, 39 levels moved by 0.05 eV (root mean square; 4% of that gap), and 81 formation energies by 0.06, but 20 others, in which more than five atoms move over 0.5 Å, by 0.18 (15%). Those tests were made before the hydroxyl was searched at −1. With about twice the starts its energy stayed within 0.05 eV at 17 of 24 sites, fell at six, by up to 0.3 eV (about 25% of r²SCAN's gap), and rose at one, by 0.4. A site then also starts from the whole cell's other minima, which lowered about one in eight, by a median of 0.3 eV and up to 1.2. Others may be missed by as much. In cells eight times as large, 20 forms with two electrons trapped beside one H were relaxed again too. Five of the nine whose filled level lay over r²SCAN's conduction edge or within 0.3 eV of it gave them to the band, but none of 11 deeper ones. With their electrons kept, their levels moved by 0.05 eV (root mean square; 3% of r²SCAN's gap). With the hydroxyl, 13 r²SCAN levels differed in VASP by 0.02 eV (2% of the gap), and 11 lay on average 0.57 eV over the RPA's, HSE06's 0.36 over, DD-PBE0's 0.04 under and HISS's 0.06 over (19, 12, 1 and 2% of G₀W₀'s gap). The correction for images puts its whole charge at the H, which by a model of two point charges lowers its level by about 0.02 eV.", "lab_check": "Nothing that this method gives for defects in this film has been checked against measurements. Against six measured amorphous oxides with Sn or Mg, HSE06's gaps were on average 31% too narrow, and HISS's and DD-PBE0's 12 and 15% off (root mean squares). What follows is of the same method in oxides of In, Ga and Zn alone. We found no measured thermodynamic level or formation energy of this defect in an amorphous film, so those and their trends with composition are unchecked. r²SCAN and HSE06 make H a shallow donor in crystalline ZnO, In₂O₃ and β-Ga₂O₃, as H or muonium is observed to be, while DD-PBE0 and HISS put its (+1/−1) level 0.3 eV under β-Ga₂O₃'s conduction edge. In dense amorphous InGaZnO₄ each method makes the lowest H⁺ stabler than the lowest H⁻ up to the conduction edge, in all eight cells, and in HSE06 no neutral atom was stable at any of 58 sites, as measured carriers and muons imply. A hydroxyl beside two trapped electrons, which was searched after that check, is stabler than the cell's lowest H⁺ at the edge in one of them in DD-PBE0 and HISS, and in none in r²SCAN or HSE06. With no bar set, H⁻'s filled level there (at the 50 or so sites where it stood out from the valence band) was on average 27% shallower in HSE06 than a measured state that grows with H but may be OH's, and 3 to 6% deeper in HISS and DD-PBE0. Five of hydrogen's harmonic wavenumbers in crystalline ZnO and In₂O₃ were 5.3% from measured ones in r²SCAN (root mean square, with the stretches' anharmonicity taken out), which just misses our bar of 5%. HSE06's gap of amorphous InGaZnO₄ is 21% under measured ones, and DD-PBE0's and HISS's are 8 to 9% over.", "cell": {"atoms": "In40 Sn10 Zn10 O90", "side_Å": 12.52, "film's_density_g/cm³": 6.72}, "site": "cell 1, site 82, an O that was chosen at random, apart from its cell's others", "cell's_gap_eV": {"r²SCAN": 0.85, "HSE06": 1.87, "DD-PBE0": 2.54, "HISS": 2.76, "HSE06, relaxed": 1.97}, "calculated_static_permittivity_in_the_correction": 15.4, "charges": [{"charge": "+1", "starting_structures": "57, of which 11 went to another place or bonding", "hydrogen_is": "a hydroxyl", "hydrogen": [{"nearest_O_Å": 1.017, "next_O_Å": 1.53, "between_those_O_Å": 2.55, "nearest_O's_metals": "Sn at 2.04 Å (6 O), In at 2.12 Å (5 O)", "Bader_charge_e": 0.64}], "from_the_chosen_site_Å": 3.32, "film's_change": {"furthest_move": "O by 1.23 Å", "move_over_0.5_Å": "2 O", "bonds_broken": "2 In–O"}, "atoms_within_3.5_Å_xyz": "H 0.00 0.00 0.00; O -0.64 -0.15 0.78; O 0.86 0.21 -1.25; In -0.61 -2.22 1.21; O -0.55 -2.38 -0.89; Zn 0.74 2.12 -1.43; Sn -1.24 1.47 1.86; O 0.41 2.63 0.43; In -0.12 -1.04 -2.51; O 1.13 -1.55 2.36; O 2.97 0.45 0.61; O -2.71 1.62 0.41; In 1.93 1.86 1.79; O -2.12 -0.05 -2.48; In 2.95 -0.06 -1.50; O 0.38 1.37 3.06", "H's_wavenumbers_cm⁻¹": [2668, 1301, 939], "formation_energy_eV": {"r²SCAN": -1.57, "HSE06": -1.46, "DD-PBE0": -1.17, "HISS": -1.11, "HSE06, relaxed": -1.42}, "of_which_the_images'_correction_in_r²SCAN_eV": 0.06, "to_add_for_a_free_energy_eV": {"for its H, against 0.05 bar of H₂": {"100 °C": 0.42}}}, {"charge": "0", "searched_without": "any start from the hydroxyl beside trapped electrons, which with one electron may be a form too, and the lowest", "starting_structures": "2, of which 1 trapped their charge elsewhere in the film and 1 gave electrons to the conduction band", "no_form": "r²SCAN found none here, and the hybrids weren't tried."}, {"charge": "−1", "searched_as": "H⁻ on metal", "starting_structures": "45, of which 18 gave electrons to the conduction band and 7 went to another place or bonding", "hydrogen_is": "H on metal", "hydrogen": [{"nearest_O_Å": 2.528, "its_metals": "Sn at 1.75 Å (4 O)", "Bader_charge_e": -0.35}], "from_the_chosen_site_Å": 2.43, "film's_change": {"furthest_move": "O by 1.31 Å", "move_over_0.5_Å": "2 O and 1 Sn", "bonds_broken": "1 In–O and 1 Zn–O", "bonds_made": "1 In–O and 1 Sn–O"}, "atoms_within_3.5_Å_xyz": "H 0.00 0.00 0.00; Sn -1.00 0.90 1.11; O 0.77 0.98 2.20; In -0.01 -2.54 0.26; O 1.34 -0.15 -2.21; O -2.31 1.04 -0.56; O -1.56 -1.69 1.25; O 1.02 2.40 -0.64; O 1.65 -1.75 1.35; In 2.25 1.44 0.81; Zn 1.19 1.73 -2.40; O -0.18 -2.65 -1.81; O 3.44 0.12 -0.37; O -2.41 0.48 2.44; O -1.26 2.86 1.57", "H's_wavenumbers_cm⁻¹": [1682, 826, 690], "highest_filled_Kohn–Sham_level_with_over_8%_on_H,_where_near_or_over_the_valence_edge_eV": {"HSE06": -1.87, "DD-PBE0": -2.54, "HISS": -2.68, "HSE06, relaxed": -1.96}, "formation_energy_eV": {"r²SCAN": 1.85, "HSE06": 1.68, "DD-PBE0": 1.38, "HISS": 1.21, "HSE06, relaxed": 1.64}, "of_which_the_images'_correction_in_r²SCAN_eV": 0.08, "to_add_for_a_free_energy_eV": {"for its H, against 0.05 bar of H₂": {"100 °C": 0.31}}}, {"charge": "−1", "searched_as": "a hydroxyl beside two trapped electrons", "starting_structures": "124, of which 93 gave electrons to the conduction band, 12 went to another place or bonding and 3 trapped their charge elsewhere in the film", "hydrogen_is": "a hydroxyl", "hydrogen": [{"nearest_O_Å": 0.985, "next_O_Å": 1.68, "between_those_O_Å": 2.52, "nearest_O's_metals": "Zn at 1.93 Å (3 O), In at 2.07 Å (6 O), Zn at 2.44 Å (5 O)", "Bader_charge_e": 0.62}], "trapped_electrons": {"of_the_highest_filled_level": "Zn with 3 O has 20% (and gains 0.53 e), In with 5 O has 14% (and gains 0.38 e)", "closest_of_those_metals": "Zn–In at 2.73 Å, against 4.71 in the perfect film"}, "from_the_chosen_site_Å": 2.94, "film's_change": {"furthest_move": "Zn by 1.78 Å", "move_over_0.5_Å": "4 Zn, 5 O and 4 In", "bonds_broken": "5 In–O and 4 Zn–O", "bonds_made": "5 In–O and 3 Zn–O"}, "atoms_within_3.5_Å_xyz": "H 0.00 0.00 0.00; O -0.20 -0.18 0.95; O -0.29 1.12 -1.21; Zn -1.32 1.87 0.23; Zn 1.25 0.36 2.10; O 1.06 -2.17 -0.92; In -1.91 -1.28 1.31; O 2.29 1.36 0.86; In 1.81 1.62 -1.56; In -0.72 -2.10 -2.09; O -2.24 -1.97 -0.67; O -2.78 0.85 1.14; O 2.45 -1.35 1.74; Sn 1.57 -2.92 0.88; O -0.48 -3.04 1.53; O 3.01 -0.05 -1.71", "H's_wavenumbers_cm⁻¹": [3293, 1108, 735], "trapped_electrons'_Kohn–Sham_level_eV": {"r²SCAN": 0.14, "HSE06": -0.29, "DD-PBE0": -0.91, "HISS": -0.71, "HSE06, relaxed": -0.41}, "formation_energy_eV": {"r²SCAN": 1.14, "HSE06": 1.05, "DD-PBE0": 0.76, "HISS": 0.82, "HSE06, relaxed": 1.0}, "of_which_the_images'_correction_in_r²SCAN_eV": 0.1, "relaxed_at_+1,_in_r²SCAN_at_the_lower_cutoff": {"over_the_form_given_at_+1_eV": 0.55, "film's_furthest_atom_from_its_first_place_Å": 1.07}}], "level_(+1/−1)_from_the_conduction_edge_eV": {"r²SCAN": 1.36, "HSE06": 1.26, "DD-PBE0": 0.96, "HISS": 0.97, "HSE06, relaxed": 1.21}, "that_level_with_each_form_at_−1_eV": {"searched as H⁻ on metal": {"r²SCAN": 1.71, "HSE06": 1.57, "DD-PBE0": 1.27, "HISS": 1.16, "HSE06, relaxed": 1.53}, "searched as a hydroxyl beside two trapped electrons": {"r²SCAN": 1.36, "HSE06": 1.26, "DD-PBE0": 0.96, "HISS": 0.97, "HSE06, relaxed": 1.21}}, "stable_charge_at_the_conduction_edge,_before_any_hop": {"r²SCAN": "+1", "HSE06": "+1", "DD-PBE0": "+1", "HISS": "+1", "HSE06, relaxed": "+1"}, "those_methods_agree_on_it": true, "repeats": [{"method": "r²SCAN in VASP 6.6.1, with its usual PAW potentials (In_d, Sn_d, Zn, O and H), at 600 eV and at the same k-point and structures. Where a filled level lies within 0.5 eV of the conduction edge, the lower of a singlet and a triplet is taken. A charged cell's PBEsol start warns of BRMIX, as it begins from neutral atoms. The gases, the alignment, the gap and the edge are VASP's own, the last two from a run at Γ alone.", "cell's_gap_eV": 0.82, "formation_energy_by_charge,_with_the_first_form_at_−1_eV": {"+1": -1.58, "−1": 1.87}, "level_(+1/−1)_with_the_first_form_at_−1,_from_the_conduction_edge_eV": 1.72}], "notes": ["In the second form at −1, in r²SCAN and HSE06, the highest filled level lies over the conduction edge or within 0.3 eV of it, so in a larger cell the band may take its electrons.", "In the second form at −1, the film doesn't go back once the defect is undone, but in r²SCAN stays 0.30 eV over where it began."], "note_on_the_runs": "A run of rough relaxations has up to four, with the time of all and the steps of the longest.", "run_times": ["rough r²SCAN relaxations of a search, in our DFT code, 66 runs (150 to 151 atoms): 62 to 2,474 s each on 4 vCPUs (AMD EPYC, Intel Xeon).", "relaxations with a learned potential, and not DFT, 2 runs (151 atoms): 5 to 8 s each on one shared H100.", "r²SCAN relaxation and single point, in our DFT code, 5 runs (150 to 151 atoms): 274 to 544 s each on 8 vCPUs (Intel Xeon).", "single points in HSE06, DD-PBE0, HISS, with the search for lower states, in our DFT code, 2 runs (151 atoms): 580 to 1,463 s each on 16 vCPUs (AMD EPYC, Intel Xeon).", "HSE06 relaxation and single point, in our DFT code, 2 runs (151 atoms): 656 to 833 s each on 16 vCPUs (Intel Xeon).", "r²SCAN force constants by finite differences, in our DFT code, 3 runs (151 atoms): 326 to 377 s each on 8 vCPUs (AMD EPYC, Intel Xeon).", "the molecule H₂ in each method, in our DFT code (2 atoms): 56 s on one H200.", "single points in HSE06, DD-PBE0, HISS, with the search for lower states, in our DFT code, 2 runs (150 to 151 atoms): 42 to 51 s each on one H100.", "HSE06 relaxation and single point, in our DFT code, 2 runs (150 to 151 atoms): 21 to 25 s each on one H100.", "single points in r²SCAN, HSE06, DD-PBE0, HISS, with the search for lower states, in our DFT code (150 atoms): 110 s on one H100.", "single points in HSE06, with the search for lower states, in our DFT code (150 atoms): 36 s on one H100."]}